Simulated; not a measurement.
{"series": "Core levels after adsorption of BCl3 on metals with adsorbed O", "what_changes": "the metal, with its usual cover of O", "about": "These values are gathered from the members' own records, and the series may have further members that aren't given here. A pair of members is compared in the methods that have both. The methods disagree on it if two put it in opposite orders, each by more than any stated margin, and it's otherwise too close to tell if one is within that margin. Signs are counted likewise. A percentage is null where the mean size is within the margin. Agreement between methods doesn't show that they're right.", "quantities": [{"quantity": "B 1s binding energy from the Fermi level, in eV", "methods_and_checks": ["Plane-wave PAW DFT in VASP 6.6.1, as the difference of total energies with and without a core hole, corrected on a surface for the hole's periodic images. Each functional takes the same structure, which r²SCAN+rVV10 in our DFT code relaxed, mostly from a learned potential's proposal. Each element's binding energies are tied to one measured line, so the functionals' agreement on their size shows little, and it's their changes between members that test them. The runs have a frozen core, and on our test molecules r²SCAN's 2p shifts of Al, Si, P and S were on average 6 to 7% larger than all-electron PySCF's, by up to 0.6 eV, and some metals' were off by as large a share or more. A small shift whose initial- and final-state parts nearly cancel can be off by a larger one. A member with unlike atoms of an element gives the sort that its note names. Unless the quantity names an element, that atom can be of another element from one member to the next, as the one that binds comes first. Outside metals each face has its own zero, its vacuum level, so a change of binding energy between faces includes that of their potentials, and spectra wouldn't show it as it stands. Members can differ in their site and coverage, and their own records have the known errors."], "members": [{"member": "Ru(0001), with a quarter layer of O in hcp hollows (2×2)", "note": "1s of B in BCl3, bonded to 3 Cl, and to Ru of the surface; its sort is unchecked against measurements", "r²SCAN": 190.91, "RPBE": 191.22, "PBEsol": 191.17}, {"member": "Ir(111), with a quarter layer of O in fcc hollows (2×2)", "note": "1s of B in BCl3, bonded to 3 Cl, and to O of the surface; its own record has a doubt; its sort is unchecked against measurements", "r²SCAN": 191.11, "RPBE": 191.32, "PBEsol": 191.22}], "agreement": {"margin": 0.1, "all methods": {"on_each_member's_sign": {"agree": 2, "disagree": 0}, "on_each_pair's_order": {"agree": 0, "disagree": 0, "too_close_to_tell": 1}}, "RPBE against r²SCAN": {"on_each_member's_sign": {"agree": 2, "disagree": 0}, "on_each_pair's_order": {"agree": 0, "disagree": 0, "too_close_to_tell": 1}, "mean_difference": 0.26, "mean_absolute_difference_as_percent_of_the_mean_size": 0.1, "mean_absolute_difference_in_changes_between_members_as_percent_of_their_mean_size": 50.0}, "PBEsol against r²SCAN": {"on_each_member's_sign": {"agree": 2, "disagree": 0}, "on_each_pair's_order": {"agree": 0, "disagree": 0, "too_close_to_tell": 1}, "mean_difference": 0.185, "mean_absolute_difference_as_percent_of_the_mean_size": 0.1, "mean_absolute_difference_in_changes_between_members_as_percent_of_their_mean_size": 75.0}}}, {"quantity": "shift from free BCl3's B bonded to 3 Cl, in eV", "methods_and_checks": ["Plane-wave PAW DFT in VASP 6.6.1, as the difference of total energies with and without a core hole, corrected on a surface for the hole's periodic images. Each functional takes the same structure, which r²SCAN+rVV10 in our DFT code relaxed, mostly from a learned potential's proposal. Each element's binding energies are tied to one measured line, so the functionals' agreement on their size shows little, and it's their changes between members that test them. The runs have a frozen core, and on our test molecules r²SCAN's 2p shifts of Al, Si, P and S were on average 6 to 7% larger than all-electron PySCF's, by up to 0.6 eV, and some metals' were off by as large a share or more. A small shift whose initial- and final-state parts nearly cancel can be off by a larger one. A member with unlike atoms of an element gives the sort that its note names. Unless the quantity names an element, that atom can be of another element from one member to the next, as the one that binds comes first. Outside metals each face has its own zero, its vacuum level, so a change of binding energy between faces includes that of their potentials, and spectra wouldn't show it as it stands. Members can differ in their site and coverage, and their own records have the known errors."], "members": [{"member": "Ru(0001), with a quarter layer of O in hcp hollows (2×2)", "note": "1s of B in BCl3, bonded to 3 Cl, and to Ru of the surface; counted from free BCl3's B bonded to 3 Cl; its sort is unchecked against measurements", "r²SCAN": -3.86, "RPBE": -3.74, "PBEsol": -3.5}, {"member": "Ir(111), with a quarter layer of O in fcc hollows (2×2)", "note": "1s of B in BCl3, bonded to 3 Cl, and to O of the surface; counted from free BCl3's B bonded to 3 Cl; its own record has a doubt; its sort is unchecked against measurements", "r²SCAN": -3.15, "RPBE": -3.19, "PBEsol": -3.02}], "agreement": {"margin": 0.1, "all methods": {"on_each_member's_sign": {"agree": 2, "disagree": 0}, "on_each_pair's_order": {"agree": 1, "disagree": 0}}, "RPBE against r²SCAN": {"on_each_member's_sign": {"agree": 2, "disagree": 0}, "on_each_pair's_order": {"agree": 1, "disagree": 0}, "mean_difference": 0.04, "mean_absolute_difference_as_percent_of_the_mean_size": 2.3, "mean_absolute_difference_in_changes_between_members_as_percent_of_their_mean_size": 22.5}, "PBEsol against r²SCAN": {"on_each_member's_sign": {"agree": 2, "disagree": 0}, "on_each_pair's_order": {"agree": 1, "disagree": 0}, "mean_difference": 0.245, "mean_absolute_difference_as_percent_of_the_mean_size": 7.0, "mean_absolute_difference_in_changes_between_members_as_percent_of_their_mean_size": 32.4}}}, {"quantity": "Cl 2p3/2 binding energy from the Fermi level, in eV", "methods_and_checks": ["Plane-wave PAW DFT in VASP 6.6.1, as the difference of total energies with and without a core hole, corrected on a surface for the hole's periodic images. Each functional takes the same structure, which r²SCAN+rVV10 in our DFT code relaxed, mostly from a learned potential's proposal. Each element's binding energies are tied to one measured line, so the functionals' agreement on their size shows little, and it's their changes between members that test them. The runs have a frozen core, and on our test molecules r²SCAN's 2p shifts of Al, Si, P and S were on average 6 to 7% larger than all-electron PySCF's, by up to 0.6 eV, and some metals' were off by as large a share or more. A small shift whose initial- and final-state parts nearly cancel can be off by a larger one. A member with unlike atoms of an element gives the sort that its note names. Unless the quantity names an element, that atom can be of another element from one member to the next, as the one that binds comes first. Outside metals each face has its own zero, its vacuum level, so a change of binding energy between faces includes that of their potentials, and spectra wouldn't show it as it stands. Members can differ in their site and coverage, and their own records have the known errors."], "members": [{"member": "Ru(0001), with a quarter layer of O in hcp hollows (2×2)", "note": "2p3/2 of Cl in BCl3, bonded to B, and to 2 Ru of the surface; its sort is unchecked against measurements", "r²SCAN": 199.04, "RPBE": 199.1, "PBEsol": 199.14}, {"member": "Ir(111), with a quarter layer of O in fcc hollows (2×2)", "note": "2p3/2 of Cl in BCl3, bonded to B, and to Ir of the surface; its own record has a doubt; its sort is unchecked against measurements", "r²SCAN": 198.07, "RPBE": 198.18, "PBEsol": 198.2}], "agreement": {"margin": 0.1, "all methods": {"on_each_member's_sign": {"agree": 2, "disagree": 0}, "on_each_pair's_order": {"agree": 1, "disagree": 0}}, "RPBE against r²SCAN": {"on_each_member's_sign": {"agree": 2, "disagree": 0}, "on_each_pair's_order": {"agree": 1, "disagree": 0}, "mean_difference": 0.085, "mean_absolute_difference_as_percent_of_the_mean_size": 0.0, "mean_absolute_difference_in_changes_between_members_as_percent_of_their_mean_size": 5.2}, "PBEsol against r²SCAN": {"on_each_member's_sign": {"agree": 2, "disagree": 0}, "on_each_pair's_order": {"agree": 1, "disagree": 0}, "mean_difference": 0.115, "mean_absolute_difference_as_percent_of_the_mean_size": 0.1, "mean_absolute_difference_in_changes_between_members_as_percent_of_their_mean_size": 3.1}}}, {"quantity": "shift from free BCl3's Cl bonded to B, in eV", "methods_and_checks": ["Plane-wave PAW DFT in VASP 6.6.1, as the difference of total energies with and without a core hole, corrected on a surface for the hole's periodic images. Each functional takes the same structure, which r²SCAN+rVV10 in our DFT code relaxed, mostly from a learned potential's proposal. Each element's binding energies are tied to one measured line, so the functionals' agreement on their size shows little, and it's their changes between members that test them. The runs have a frozen core, and on our test molecules r²SCAN's 2p shifts of Al, Si, P and S were on average 6 to 7% larger than all-electron PySCF's, by up to 0.6 eV, and some metals' were off by as large a share or more. A small shift whose initial- and final-state parts nearly cancel can be off by a larger one. A member with unlike atoms of an element gives the sort that its note names. Unless the quantity names an element, that atom can be of another element from one member to the next, as the one that binds comes first. Outside metals each face has its own zero, its vacuum level, so a change of binding energy between faces includes that of their potentials, and spectra wouldn't show it as it stands. Members can differ in their site and coverage, and their own records have the known errors."], "members": [{"member": "Ru(0001), with a quarter layer of O in hcp hollows (2×2)", "note": "2p3/2 of Cl in BCl3, bonded to B, and to 2 Ru of the surface; counted from free BCl3's Cl bonded to B; its sort is unchecked against measurements", "r²SCAN": -2.62, "RPBE": -2.66, "PBEsol": -2.43}, {"member": "Ir(111), with a quarter layer of O in fcc hollows (2×2)", "note": "2p3/2 of Cl in BCl3, bonded to B, and to Ir of the surface; counted from free BCl3's Cl bonded to B; its own record has a doubt; its sort is unchecked against measurements", "r²SCAN": -3.09, "RPBE": -3.14, "PBEsol": -2.93}], "agreement": {"margin": 0.1, "all methods": {"on_each_member's_sign": {"agree": 2, "disagree": 0}, "on_each_pair's_order": {"agree": 1, "disagree": 0}}, "RPBE against r²SCAN": {"on_each_member's_sign": {"agree": 2, "disagree": 0}, "on_each_pair's_order": {"agree": 1, "disagree": 0}, "mean_difference": -0.045, "mean_absolute_difference_as_percent_of_the_mean_size": 1.6, "mean_absolute_difference_in_changes_between_members_as_percent_of_their_mean_size": 2.1}, "PBEsol against r²SCAN": {"on_each_member's_sign": {"agree": 2, "disagree": 0}, "on_each_pair's_order": {"agree": 1, "disagree": 0}, "mean_difference": 0.175, "mean_absolute_difference_as_percent_of_the_mean_size": 6.1, "mean_absolute_difference_in_changes_between_members_as_percent_of_their_mean_size": 6.4}}}, {"quantity": "shift from the substrate's own line, of a surface atom that the species has changed, in eV", "methods_and_checks": ["Plane-wave PAW DFT in VASP 6.6.1, as the difference of total energies with and without a core hole, corrected on a surface for the hole's periodic images. Each functional takes the same structure, which r²SCAN+rVV10 in our DFT code relaxed, mostly from a learned potential's proposal. Each element's binding energies are tied to one measured line, so the functionals' agreement on their size shows little, and it's their changes between members that test them. The runs have a frozen core, and on our test molecules r²SCAN's 2p shifts of Al, Si, P and S were on average 6 to 7% larger than all-electron PySCF's, by up to 0.6 eV, and some metals' were off by as large a share or more. A small shift whose initial- and final-state parts nearly cancel can be off by a larger one. A member with unlike atoms of an element gives the sort that its note names. Unless the quantity names an element, that atom can be of another element from one member to the next, as the one that binds comes first. Outside metals each face has its own zero, its vacuum level, so a change of binding energy between faces includes that of their potentials, and spectra wouldn't show it as it stands. Members can differ in their site and coverage, and their own records have the known errors."], "members": [{"member": "Ru(0001), with a quarter layer of O in hcp hollows (2×2)", "note": "3d5/2 of surface Ru bonded to O and 9 Ru, and to B of the species; its sort is unchecked against measurements", "r²SCAN": -0.07, "RPBE": -0.07, "PBEsol": -0.08}, {"member": "Ir(111), with a quarter layer of O in fcc hollows (2×2)", "note": "4f7/2 of surface Ir bonded to 9 Ir, and to Cl of the species; its own record has a doubt; its sort is unchecked against measurements", "r²SCAN": -0.31, "RPBE": -0.3, "PBEsol": -0.29}], "agreement": {"margin": 0.1, "all methods": {"on_each_member's_sign": {"agree": 1, "disagree": 0, "too_close_to_tell": 1}, "on_each_pair's_order": {"agree": 1, "disagree": 0}}, "RPBE against r²SCAN": {"on_each_member's_sign": {"agree": 1, "disagree": 0, "too_close_to_tell": 1}, "on_each_pair's_order": {"agree": 1, "disagree": 0}, "mean_difference": 0.005, "mean_absolute_difference_as_percent_of_the_mean_size": 2.6, "mean_absolute_difference_in_changes_between_members_as_percent_of_their_mean_size": 4.2}, "PBEsol against r²SCAN": {"on_each_member's_sign": {"agree": 1, "disagree": 0, "too_close_to_tell": 1}, "on_each_pair's_order": {"agree": 1, "disagree": 0}, "mean_difference": 0.005, "mean_absolute_difference_as_percent_of_the_mean_size": 7.9, "mean_absolute_difference_in_changes_between_members_as_percent_of_their_mean_size": 12.5}}}]}